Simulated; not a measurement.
{"formula": "Mg3V2O8", "space_group": "Cmce", "property": "band gap under pressure", "method": {"name": "r²SCAN, from cells of slightly less and more volume with the shape and atoms relaxed, at 0 K", "program": "dft", "known_error": "In our tests of r²SCAN on nine mostly stiff crystals without moments, the gap's dE/d ln V was on average 1.0 eV from the measured one and its dE/dP 7 meV per GPa, though a soft crystal's error per GPa can be many times that."}, "notes": ["The remaining notes are on the crystal's structure and ground state.", "In our tests on thirteen oxides of pentavalent V, the gap in r²SCAN was from 13% narrower than the measured one to 30% wider, and more often wider."], "caution": "The crystal's structure or ground state is in some doubt; see the notes after the results.", "structure": {"cell": {"a": 6.031, "b": 11.438, "c": 8.29}, "sites": [["Mg", "4a", 0, 0, 0], ["Mg", "8e", 0.25, 0.1357, 0.25], ["V", "8f", 0, 0.1203, 0.6198], ["O", "8f", 0, 0.0025, 0.2459], ["O", "8f", 0, 0.2481, 0.7264], ["O", "16g", 0.2286, 0.1176, 0.5011]], "relaxed_in": "r²SCAN", "starting_structure": "a calculated one from the Materials Project"}, "values": {"gap_slope_with_pressure_meV_per_GPa": 14.6, "gap_slope_with_log_volume_eV": -1.75, "least_direct_gap_slope_with_log_volume_eV": -1.83, "hydrostatic_bulk_modulus_GPa": 120}, "ground_state": {"method": "r²SCAN", "program": "dft", "energy_above_hull_meV_per_atom": 0, "band_gap_eV": 3.72, "magnetic_order": "none"}, "notes_on_the_results": {"notes": ["With 2% less and more volume (steps of 0.02 in ln V), and the shape and atoms relaxed, the pressure changes by +2.50 and −2.31 GPa, which is a bulk modulus of 120 GPa. Each 1% of volume changes a by 0.38%, b by 0.30% and c by 0.32%.", "The r²SCAN gap changes by +36 meV when squeezed and by −34 meV when stretched, so dE/d ln V is −1.75 eV and dE/dP is 14.6 meV per GPa.", "The least direct gap changes by +38 meV when squeezed and by −36 meV when stretched, so its dE/d ln V is −1.83 eV and its dE/dP is 15.2 meV per GPa.", "The remaining notes are on the crystal's structure and ground state.", "Learned potentials relaxed some other structures of this formula and put them higher, and DFT didn't calculate them, so one may still be lower."]}, "run_times": {"this_property": ["r²SCAN relaxation in a fixed cell, 6 runs (26 atoms, 144 k-points): from 24 s (3 steps) to 77 s (6 steps) on 16 vCPUs, summing to 5.4 min.", "r²SCAN single point with band energies, 3 runs (26 atoms, 45 k-points, bands at 40 k-points): 9 to 10 s each on 16 vCPUs (AMD EPYC), summing to 28 s.", "Together these used 94 vCPU-minutes."]}}